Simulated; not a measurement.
{"formula": "Ni5O4(AsO4)2", "space_group": "C2/m", "property": "surface energy and work function", "of": {"face": "(1 1 0)", "termination": "O, with O at 0.92 Å beneath it as cut"}, "method": {"name": "r²SCAN on a slab", "program": "dft", "known_error": "In our r²SCAN tests on four faces of Fe and Ni, work functions were 0.25 to 1.0 eV too low, and Fe's mean surface energy matched measurement; other magnets' are untested."}, "notes": ["Those differ slightly, which adds to the error of any difference between the runs, and can by itself fail a check.", "The slab was started in the crystal's magnetic order, and no other was tried at the face.", "The surface stress is rough: in our test on one face of a metal, it went from 0.8 to 1.9 N/m with the mesh and the thickness.", "The moments are sizes, for each element's outermost atoms, however deep those lie. Each is within a sphere whose radius is about 0.4 of its atom's shortest bond, so a change in that bond at the face changes the value by that alone.", "The cut isn't flat, but goes round some atoms.", "The cut breaks 18.9 Ni–O (1.97 to 2.14 Å) bonds per nm², for the two new faces together.", "The slab's atoms weren't shaken in DFT, so any distortion that orders the orbitals at the face may have been missed. In our tests with a U on six faces whose ions have a choice of orbitals, shaking lowered two surface energies, by 12 and 23%.", "The slab is bare and stoichiometric. A learned potential (PET-OMat) chose its cut and starting positions, from which r²SCAN relaxed it. A reconstruction may have been missed, and no other thickness was tried.", "The remaining notes are on the crystal's structure and ground state.", "Without a U, r²SCAN can turn an insulating oxide or halide with moments into a metal.", "r²SCAN can give a metal moments that are too large, or that the real one lacks, and can choose the wrong order."], "caution": "Some of these results are doubtful; see the notes after them.", "structure": {"cell": {"a": 9.369, "b": 8.535, "c": 5.036, "beta": 96.3}, "sites": [["Ni", "2a", 0, 0, 0], ["Ni", "4g", 0, 0.3319, 0], ["Ni", "4h", 0, 0.1762, 0.5], ["As", "4i", 0.3156, 0, 0.4465], ["O", "4i", 0.131, 0, 0.3806], ["O", "4i", 0.385, 0, 0.1422], ["O", "8j", 0.0906, 0.1687, 0.8506], ["O", "8j", 0.1305, 0.3388, 0.3752]], "relaxed_in": "r²SCAN", "starting_structure": "a calculated one from the Materials Project", "slab": {"atoms": 38, "thickness_A": 12.6, "surface_cell": {"a": 5.04, "b": 6.34, "gamma": 85.4}}}, "values": {"surface_energy_J_per_m2": 1.01, "work_function_eV": null, "tensile_surface_stress_averaged_over_directions_N_per_m": 1.8, "outer_atoms_move_out_from_slab_middle_A": {"O": -0.21}, "moment_within_spheres_of_topmost_atoms_μB": {"Ni": 0.77}, "their_moment_within_spheres_in_the_crystal_μB": {"Ni": 1.04}}, "ground_state": {"method": "r²SCAN", "program": "dft", "energy_above_hull_meV_per_atom": 39, "magnetic_order": "ferrimagnetic", "kind_of_order_is_decided_in_this_method": false}, "notes_on_the_results": {"notes": ["The crystal has next to no gap, but the slab has one of 0.33 eV, and its Fermi level is taken at the middle of that. So its levels are unreliable, and aren't given as values.", "Relaxing moves O atoms by up to 1.0 Å, so the values are of a face that has rearranged, and may no longer end as it was cut.", "In r²SCAN+U (U = 2.4 eV on Ni) the crystal has a gap of 0.12 eV. Here it's relaxed and cut without the U, which our slabs keep only for closed shells, or for magnets with a clear gap. The slab's d or f electrons may still have settled in other orbitals than the crystal's, which isn't checked directly.", "Another cut of this face gives 1.11 J/m²."]}, "run_times": {"this_property": ["The learned potential PET-OMat, first guess at the structure, which DFT may not use (19 atoms): 13 s on 4 vCPUs (AMD EPYC).", "The learned potential PET-OMat, screening and relaxations of candidate slabs, 4 runs (at most 96 atoms): from 2.2 min (1 face) to 10 min (13 faces) on 16 vCPUs, summing to 18 min.", "r²SCAN relaxation in a fixed cell (57 atoms, 32 k-points, spin-polarised, cell with vacuum, 10 steps): 10 s on one H100 GPU.", "r²SCAN relaxation in a fixed cell (57 atoms, 36 k-points, spin-polarised, cell with vacuum, 6 steps): 2.1 min on 16 vCPUs (AMD EPYC 9R45).", "r²SCAN single point, 4 runs (spin-polarised): from 1.7 min (19 atoms, 1,053 k-points) to 3.7 min (57 atoms, 81 k-points, cell with vacuum) on 16 vCPUs, summing to 10 min.", "r²SCAN relaxation in a fixed cell, 2 runs (spin-polarised, cell with vacuum): 4.7 min (38 atoms, 48 k-points, 15 steps) and 6.8 min (76 atoms, 24 k-points, 8 steps) on 16 vCPUs (AMD EPYC).", "r²SCAN single point (38 atoms, 99 k-points, spin-polarised, cell with vacuum): 6.6 min on 16 vCPUs (AMD EPYC).", "r²SCAN single point, 3 runs (spin-polarised): from 1.9 min (19 atoms, 1,089 k-points) to 5.3 min (76 atoms, 54 k-points, cell with vacuum) on 16 vCPUs (AMD EPYC), summing to 11 min.", "r²SCAN single point with band energies (38 atoms, 99 k-points, bands at 29 k-points, spin-polarised, cell with vacuum): 7.8 min on 16 vCPUs (AMD EPYC).", "r²SCAN single point with band energies (76 atoms, 54 k-points, bands at 17 k-points, spin-polarised, cell with vacuum): 6.0 min on 16 vCPUs (AMD EPYC).", "Together these used 19 vCPU-hours and 10 s of an H100.", "These runs were for 4 cuts of its faces together."]}}